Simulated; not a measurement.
{"formula": "La2AuIn2", "space_group": "C2/m", "property": "relaxed structure and formation energy", "method": {"name": "r²SCAN", "program": "our DFT code", "known_error": "On alloys and other crystals with few anions or none in our tests, it missed measured formation enthalpies by 0.05 eV per atom and volumes by 1.5% on average. Its competing phases and elements may have used any of our builds. Put on one zero, their energies agreed within 0.13 meV per atom in nine of ten, but about one magnetic run in fifty ended in another state."}, "notes": ["A learned potential took the relaxation's first steps, and DFT finished it. No distortion of lower symmetry was looked for, except any that an order of spins or orbitals brings, so the crystal may be unstable against one.", "The values with spin–orbit coupling rest on a further run, with no atom moved. All the others leave it out. In our tests on six compounds, our DFT code and VASP differed by 0.01 eV per atom on average in the coupling's effect on the formation energy.", "The hull is built from a list of measured and predicted phases of these elements, in the same method. Most of those were relaxed by a learned potential and then loosely by DFT, which in a few left the potential's cell as it was.", "In our tests the cohesive energies of 22 transition metals missed by 0.4 eV per atom on average, and a compound carries its elements' errors in proportion.", "The states at the Fermi level are averaged over about 0.1 eV.", "A label such as La1 counts that element's sites, in the structure's order.", "The formation energy is relative to double hcp La, fcc Au and tetragonal In.", "Our list of phases has no other structure of this formula, so none was compared."], "structure": {"cell": {"a": 11.443, "b": 4.795, "c": 11.732, "beta": 117.19}, "sites": [["La", "4i", 0.0175, 0, 0.3322], ["La", "4i", 0.1853, 0, 0.1178], ["Au", "4i", 0.2748, 0, 0.6651], ["In", "4i", 0.355, 0, 0.4448], ["In", "4i", 0.4722, 0, 0.1118]], "relaxed_in": "r²SCAN", "before_relaxation": {"source": "a calculated one from the Alexandria database", "space_group": "C2/m", "cell": {"a": 11.449, "b": 4.804, "c": 11.746, "beta": 117.05}, "sites": [["La", "4i", 0.0128, 0, 0.3306], ["La", "4i", 0.1836, 0, 0.1183], ["Au", "4i", 0.2785, 0, 0.6663], ["In", "4i", 0.3545, 0, 0.445], ["In", "4i", 0.4679, 0, 0.1103]]}}, "values": {"formation_energy_eV_per_atom": -0.741, "energy_above_hull_meV_per_atom": 49, "cohesive_energy_eV_per_atom": 3.96, "band_gap_eV": 0.0, "states_at_fermi_level_per_eV_per_atom": 0.73, "unenhanced_sommerfeld_coefficient_mJ_per_K2_per_mol_of_atoms": 1.71, "density_g_per_cm3": 8.17, "volume_Å3_per_atom": 28.63, "magnetic_order": "none", "formation_energy_with_spin_orbit_eV_per_atom": -0.758, "band_gap_with_spin_orbit_eV": 0.0, "states_at_fermi_level_with_spin_orbit_per_eV_per_atom": 0.72, "dimensions_of_bonding": 3, "is_polar": false, "nearest_neighbours_Å": {"Au–In": 2.8, "La–In": 3.32}, "neighbours": {"La1": "7 In at 3.35 to 3.63 Å, 4 Au (1 at 3.36, 2 at 3.37 and 1 at 3.66 Å) and 1 La at 3.80 Å", "La2": "6 In at 3.32 to 3.44 Å, 2 Au at 3.37 Å and 2 La at 3.80 and 3.86 Å", "Au": "4 In (2 at 2.80, 1 at 2.88 and 1 at 3.11 Å) and 6 La (1 at 3.36, 4 at 3.37 and 1 at 3.66 Å)", "In1": "3 Au (2 at 2.80 and 1 at 3.11 Å), 1 In at 2.96 Å and 6 La at 3.35 to 3.63 Å", "In2": "1 Au at 2.88 Å, 1 In at 2.97 Å and 7 La at 3.32 to 3.44 Å"}, "lowest_mixture_of_other_formulas": [{"formula": "La2Au2In", "space_group": "P4/mbm", "share_of_atoms": 0.429, "formation_energy_eV_per_atom": -0.899, "structure_is_by_analogy": true}, {"formula": "La3In5", "space_group": "Cmcm", "share_of_atoms": 0.4, "formation_energy_eV_per_atom": -0.686, "structure_is_by_analogy": true}, {"formula": "La11Au4In9", "space_group": "Cmmm", "share_of_atoms": 0.171, "formation_energy_eV_per_atom": -0.762, "structure_is_from": "Alexandria"}], "energy_above_that_mixture_meV_per_atom": 49}, "notes_on_the_results": {"notes": ["No lower state came from starting with parallel or opposed spins."]}, "run_times": {"relaxation_and_ground_state": ["The learned potential PET-MAD, first guess at the structure, which DFT may not use (10 atoms): 11 s on 4 vCPUs (AMD EPYC).", "Our DFT code, r²SCAN single point, 3 runs (10 atoms): from 24 s (128 k-points, light settings) to 45 s (40 k-points, spin-polarised) on 4 vCPUs (Intel Xeon), summing to 98 s.", "Our DFT code, r²SCAN single point, 9 runs: from 8 s (10 atoms, 120 k-points, spin-polarised, light settings) to 25 s (20 atoms, 64 k-points, spin-polarised, light settings) on 16 vCPUs, summing to 2.1 min.", "Our DFT code, r²SCAN relaxation (10 atoms, 128 k-points, 6 steps): 15 s on 16 vCPUs (AMD EPYC).", "Our DFT code, r²SCAN single point with band energies (10 atoms, 192 k-points, bands at 270 k-points): 31 s on 16 vCPUs (AMD EPYC).", "Our DFT code, r²SCAN single point with density of states (10 atoms, 100 k-points, 800-point k-mesh for the density of states): 13 s on 16 vCPUs (AMD EPYC).", "Our DFT code, r²SCAN+SOC single point with density of states (10 atoms, 100 k-points, 800-point k-mesh for the density of states): 54 s on 16 vCPUs (Intel Xeon).", "Together these used 71 vCPU-minutes."]}}